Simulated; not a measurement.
{"formula": "NiIr", "space_group": "P-6m2", "property": "Bader charges", "method": {"name": "r²SCAN, with Bader's analysis of the density", "program": "our DFT code", "known_error": "In our tests on over 100 crystals, our DFT code's and VASP's mean charges of an element differed by 0.01 e in the median, and by about 0.3 e at most, in perchlorates, where our DFT code's match a calculation with all the electrons."}, "notes": ["A Bader charge is not an oxidation state: in a salt it's usually smaller, and in an alloy it also counts how the atoms share the space.", "Our own script averages the atoms' charges, and gives any maximum of the density on a bond between two like atoms of a non-metal or metalloid to those atoms.", "Electrons between the atoms, as in an electride, count as an atom's unless the density has a maximum there.", "The values leave out spin–orbit coupling.", "The remaining notes are on the crystal's structure and ground state.", "r²SCAN can give a metal moments that are too large, or that the real one lacks, and can choose the wrong order."], "structure": {"cell": {"a": 2.663, "c": 4.168}, "sites": [["Ni", "1a", 0, 0, 0], ["Ir", "1d", "1/3", "2/3", 0.5]], "relaxed_in": "r²SCAN", "starting_structure": "a calculated one from the Alexandria database"}, "values": {"mean_charges_e": {"Ni": 0.3, "Ir": -0.3}, "mean_basin_volumes_Å3": {"Ni": 10.3, "Ir": 15.3}}, "ground_state": {"method": "r²SCAN", "program": "our DFT code", "energy_above_hull_meV_per_atom": 72, "magnetic_order": "ferromagnetic"}, "notes_on_the_results": {"notes": ["The remaining notes are on the crystal's structure and ground state.", "The crystal lies 72 meV per atom above another structure of this formula, one from Alexandria in space group I4_1/amd."]}, "run_times": {"this_property": ["Our DFT code, r²SCAN single point with Bader charges (2 atoms, 10,000 k-points, spin-polarised): 39 s on 4 vCPUs (Intel Xeon)."]}}